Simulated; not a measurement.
{"formula": "Cs2MgZnCl6", "space_group": "R-3m", "property": "spin–orbit splittings at the band edges", "method": {"name": "r²SCAN with spin–orbit coupling", "program": "dft", "known_error": "In our tests on 11 semiconductors with no atom heavier than tellurium, r²SCAN's split-off energies were typically 5% under the measured ones (in Carrier and Wei, arXiv:cond-mat/0403409), while its gaps are usually too narrow, and its spin splittings have had only one test against measurement (Sakano et al., arXiv:1205.3005)."}, "notes": ["The bands, and so the gap, were made self-consistent with spin–orbit coupling, with no atom moved.", "The crystal has an inversion, which with time reversal keeps every level twofold, so no band's spins are split.", "The remaining notes are on the crystal's structure and ground state.", "The gap of a halide in r²SCAN+rVV10 is typically 25 to 35% too narrow, by our tests."], "structure": {"cell": {"a": 7.144, "c": 35.299}, "sites": [["Cs", "6c", 0, 0, 0.1264], ["Cs", "6c", 0, 0, 0.2902], ["Mg", "3a", 0, 0, 0], ["Mg", "3b", 0, 0, 0.5], ["Zn", "6c", 0, 0, 0.4123], ["Cl", "18h", 0.157, 0.843, 0.4563], ["Cl", "18h", 0.1662, 0.8338, 0.6258]], "relaxed_in": "r²SCAN+rVV10", "starting_structure": "a calculated one from the Alexandria database"}, "values": {"r²SCAN_gap_without_the_coupling_eV": 4.2, "r²SCAN_gap_with_the_coupling_eV": 4.2, "valence_top_at": "Γ", "conduction_bottom_at": "Γ", "valence_spin_splitting_meV": 0, "valence_spin_splitting_coefficient_α_eV_Å": 0, "conduction_spin_splitting_meV": 0, "conduction_spin_splitting_coefficient_α_eV_Å": 0}, "ground_state": {"method": "r²SCAN+rVV10", "program": "dft", "energy_above_hull_meV_per_atom": 15, "magnetic_order": "none"}, "notes_on_the_results": {"notes": ["Without the coupling, neither edge is a threefold level that lies clear of the other bands, so no split-off energy is given."]}, "run_times": {"this_property": ["r²SCAN single point, 2 runs (20 atoms): 12 s (25 k-points) and 24 s (108 k-points) on 4 vCPUs (Intel Xeon).", "r²SCAN single point with band energies (20 atoms, 25 k-points, bands at 26 k-points): 14 s on 16 vCPUs (Intel Xeon).", "r²SCAN single point with band energies (20 atoms, 25 k-points, bands at 3 k-points): 22 s on 4 vCPUs (Intel Xeon).", "r²SCAN+SOC single point with band energies (20 atoms, 25 k-points, with a search for the band edges over many further k-points): 27 s on 16 vCPUs (Intel Xeon).", "Together these used 15 vCPU-minutes."]}}